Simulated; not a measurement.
{"step": "Nb(CH3)3Cl2* → Nb(CH3)3Cl* + Cl*", "covered_by": "H*, 15 in the cell, or 9.8 a nm²", "face": "NbSi₂(10-12)", "about": "Part of a network of reactions for the thermal atomic layer deposition of NbSi2 on itself. The slab was cut from the crystal at rev-vdW-DF2's lattice (a = 4.810, c = 6.607 Å), and is 7.6 Å thick, with its lowest 52% of atoms held and Si outermost. In rev-vdW-DF2 it had the lowest surface energy, by only 1 to 3%, of 24 endings of 6 low-index faces that aren't polar, each in its smallest cell, at chemical potentials midway between those of the film's equilibria with its two neighbouring solids. In rev-vdW-DF2's tests of this slab with Cl, CO and an adatom, a finer k-mesh than the energies' moved an energy of adsorption by up to 0.006 eV (0.5%), a wider cell (where the site was the same) by 0.01 eV (1.0%), and more held layers by 0.03 eV (2.5%), where the percentages are of those energies' mean size.", "method": "Plane-wave PAW DFT in our DFT code. rev-vdW-DF2 made the structures and vibrations, from starts that learned potentials proposed, and r²SCAN+rVV10, optB88-vdW and RPBE are single points on those structures. optB88-vdW is close kin to rev-vdW-DF2, so their agreement shows little. RPBE has no dispersion, so it binds large fragments too weakly, to the slab and to each other. A star marks what is adsorbed. Energies are electronic, with no zero-point energy unless they say so. PET-MAD ran with D3 dispersion. The slab is Nb27Si60, with its lowest 45 atoms held, in a cell of 1.53 nm² by 25 Å, with a dipole correction. Its k-mesh is 2×2 shifted for structures and 3×3 shifted for energies, which are extrapolated from a Gaussian smearing of 0.2 eV. Each energy had a search for lower electronic states. rev-vdW-DF2's also tested for a magnet, and the other methods have spin only where it found one. In a bond or a structure the slab's atoms are marked (s) and the layer's (l), and z is from the slab's highest atom under the layer alone. Atoms count as bonded within 1.22 times the sum of their covalent radii plus 0.1 Å, and hollows of different stacking aren't told apart. Wavenumbers are with the slab held still, so by the reduced mass the stretch of a bond to one of its atoms is too low, by up to about half where that atom is much the lighter. The layer is held still too, so the stretch of a heavy atom's bond to one of its light atoms can be several times too low. The layer's copies are spectators, and whatever the equation names is added to them. Every structure has that same count, which stay whole on the slab but are arranged anew, and its energy is taken against the layer alone, as its own search arranged it, which needn't be the lowest way. What is added can squeeze the spectators into the rest of a small cell, which can cost more than on a wide face at this coverage. Only a metal atom that is added, bare or in a complex, may bond to spectators, and not if one of its ligands is their like. Any other bond to one counts as another species, and so as another step. Whether such a layer would form, or last at a process's temperature, isn't tested here. Each reactant and product is at its lowest found, in a cell of its own with the whole layer. But Nb(CH3)3Cl2* was sought by landing the free molecule, so a lower form may lie behind a barrier. A path may pass through such a form, and the values still count from the given one.", "the_layer_alone_in_rev-vdW-DF2": {"copies_by_their_bonds": {"H to 1 Nb and 1 Si": 12, "H to 1 Si": 3}}, "search": "The learned potential PET-MAD began 18 scans and 40 guesses with the bonds half made, tried tops in 96 further arrangements of the spectators, and refined the lowest. DFT tried 3 of its lowest paths, and a lower one may exist. Moves between sites, of the spectators too, are taken to be faster than the step.", "known_errors": ["Against 15 barriers of small molecules on Ru, Rh, Ir and NiAl, derived from measurements (three are those of functionals that match molecular beams, one of them RPBE), the mean absolute error was 0.41 eV (46% of the mean size) in rev-vdW-DF2, 0.50 (55%) in r²SCAN+rVV10, 0.35 (39%) in optB88-vdW and 0.16 (18%) in RPBE. On average rev-vdW-DF2 put the 7 from the gas 0.56 eV (77%) too low, the 5 splittings on the surface 0.29 eV (31%) too low and the 3 recombinations 0.28 eV (22%) too high. In rev-vdW-DF2, 29 differences between them of over 0.2 eV (0.87 on average) were 58% off, and 86% had the right sign. So rev-vdW-DF2 missed our pass mark (0.2 eV and 25%, with differences under 50% off and 85% right in sign). RPBE met it. Trends between faces are barely tested. No measured case had a halogen, a precursor or a large ligand, or was on Mo or a silicide.", "In all 26 whole reactions that were checked against tabulated enthalpies (of metal halides, carbonyls and RuO₄), all four methods put the way from the gaseous precursor to the film too far uphill, by a mean 1.6 to 1.9 eV a molecule (47% to 57% of the mean size). Their spread doesn't show this error, and how it's shared among the steps is unknown.", "That check is of clean faces. Among spectators only two values were checked, water's binding among O on Ru and CO's barrier to burning among O on Rh (with 0.44 of a layer, against the measured 0.5), and the mean absolute error was 0.18 eV (20% of the mean size) in rev-vdW-DF2, 0.33 (37%) in r²SCAN+rVV10, 0.18 (21%) in optB88-vdW and 0.27 (30%) in RPBE. These are too few for a pass.", "A lower arrangement may exist. A fragment that is no step's reactant has seldom had such a start.", "Of 161 random states and tops on covered faces, a search twice as long from another seed found one lower by over 0.1 eV for 29 (18%), by 1.12 eV at most, and only a higher one for 25. It found one for 1 of the 2 that had none.", "In 14 random cases with no spin in the narrower cells, VASP's r²SCAN+rVV10 gave the saddles' heights over their two ends within 0.008 eV of this program's on average (1.0% of their mean size), and 0.04 eV at worst."], "outcome": "The top is a saddle that was converged on DFT's forces, with a negative curvature along its mode. DFT relaxations from its two sides gave the structures before and after it. Those could stop at 0.05 eV/Å, so either may be a shelf and no true minimum.", "top_above_the_reactants_eV": {"covered": {"rev-vdW-DF2": 0.51, "r²SCAN+rVV10": 0.44, "optB88-vdW": 0.49, "RPBE": 0.41, "range": "0.10 eV, 22% of their mean size (0.07 eV without RPBE)"}, "clean": {"rev-vdW-DF2": 0.26, "r²SCAN+rVV10": 0.27, "optB88-vdW": 0.27, "RPBE": 0.19}}, "top_above_the_free_molecule_eV": {"covered": {"rev-vdW-DF2": -0.58, "r²SCAN+rVV10": -0.29, "optB88-vdW": -0.48, "RPBE": 1.61, "range": "2.19 eV, 296% of their mean size (0.29 eV without RPBE)", "signs": "differ, but only by RPBE's"}, "clean": {"rev-vdW-DF2": -1.45, "r²SCAN+rVV10": -1.41, "optB88-vdW": -1.3, "RPBE": 0.6}}, "rise_of_the_top_from_the_clean_face_eV": {"rev-vdW-DF2": 0.88, "r²SCAN+rVV10": 1.12, "optB88-vdW": 0.82, "RPBE": 1.01, "range": "0.30 eV, 31% of their mean size (0.30 eV without RPBE)", "signs": "agree"}, "entrance": "PET-MAD pressed the molecule through the layer onto the slab and lifted it off in several ways, and DFT relaxed only the highest point of the lowest one or two, with the height of its centre held and springs that keep its bonds from stretching far, which can raise it. A point whose layer then moved by over 0.8 Å is passed over, so the easiest way in may be lower. It lay 3.8 Å from the slab, and at -0.07 eV against the free molecule in rev-vdW-DF2. So no clear barrier over the gas was seen, but the potential may hide one further in. The layer moved by up to 0.4 Å in that relaxation, so a point further in may lie higher.", "rates": {"about": "By transition-state theory, at kT/h over the highest in free energy of the top and the two sides, with no tunnelling, diffusion or count of equivalent paths. Where two fragments meet, a constant is per site, and is to be multiplied by both coverages. The adsorbate's atoms vibrate harmonically on a rigid slab, with imaginary modes and those under 50 cm⁻¹ raised to that, which understates the entropy of what is loosely bound. They leave out the layer's own vibrations and the entropy of its arrangements. The products apart have no energy here, so no rise to them is counted.", "°C": [200, 300, 400], "forward": {"rev-vdW-DF2_zero_point_change_to_the_top_eV": -0.04, "rev-vdW-DF2_prefactor_over_the_top_at_300_°C_per_s": "2.1e+13", "log10_rate_constant_per_s": {"rev-vdW-DF2": [8.3, 9.2, 9.9], "r²SCAN+rVV10": [8.9, 9.7, 10.3], "optB88-vdW": [8.5, 9.4, 10.0], "RPBE": [9.3, 10.0, 10.6], "range": [1.0, 0.8, 0.7], "range_without_RPBE": [0.6, 0.5, 0.4]}}, "from_the_gas": {"about": "Of an ideal gas that is trapped at every collision, and then either leaves or takes this step, on 15 sites a nm². It assumes a free way to where the path begins, which may be a ready hole in the layer, so the real chance may be orders of magnitude lower.", "collisions_per_site_and_s_at_10_Pa": [5600.0, 5100.0, 4700.0], "log10_chance_per_collision_if_the_way_in_is_free": {"rev-vdW-DF2": [-2.7, -3.6, -4.2], "r²SCAN+rVV10": [-5.8, -6.2, -6.4], "optB88-vdW": [-3.8, -4.5, -5.0], "RPBE": [-26.0, -22.9, -20.6], "range": [23.3, 19.3, 16.4], "range_without_RPBE": [3.1, 2.6, 2.2]}}}, "in_rev-vdW-DF2": {"apart": {"Nb(CH3)3Cl2*": "Nb to 3 Nb and 3 Si; C to 1 Si; C to 1 Nb; H to 1 Nb; Cl to 1 Nb (×2)"}, "along_the_path": {"before": {"eV_against_the_top_on_the_structures_mesh": -0.5, "parting_Nb1–Cl14_Å": 2.6, "bonded": "Nb to 3 Nb and 3 Si; C to 1 Si; C to 1 Nb; Cl to 1 Nb (×2)"}, "top": {"eV_against_the_top_on_the_structures_mesh": 0.0, "parting_Nb1–Cl14_Å": 3.71, "bonded": "Nb to 3 Nb and 3 Si; C to 1 Si; C to 1 Nb; Cl to 1 Nb and 1 Si; Cl to 1 Nb"}, "after": {"eV_against_the_top_on_the_structures_mesh": 0.0, "parting_Nb1–Cl14_Å": 3.87, "bonded": "Nb to 3 Nb and 3 Si; C to 1 Si; C to 1 Nb; Cl to 1 Nb and 1 Si; Cl to 1 Nb"}}, "at_the_top": {"bonds_to_the_slab_Å": {"Nb1–Si(s)": [2.49, 2.52, 3.1], "Nb1–Nb(s)": [3.12, 3.15, 3.54], "C6–Si(s)": [1.94], "C10–Nb(s)": [2.48], "Cl14–Si(s)": [2.52], "Cl14–Nb(s)": [2.65], "Cl15–Nb(s)": [2.54]}, "own_bonds_Å": {"Nb1–C2": 2.25, "Nb1–C6": 2.55, "Nb1–H9": 2.21, "Nb1–C10": 2.39, "Nb1–H12": 2.06, "Nb1–Cl15": 2.5}, "bader_charge_e": -1.29, "bader_charges_e": {"Nb1": 1.39, "C2": -0.4, "C6": -0.73, "C10": -0.47, "Cl14": -0.65, "Cl15": -0.6}, "work_function_eV": {"the_layer_alone": 4.55, "with_it": 4.56}, "wavenumbers_cm-1": "69 88 108 117 125 140 152 169 194 196 202 224 242 265 271 283 301 312 361 419 479 568 608 667 700 729 744 1145 1249 1280 1323 1332 1373 1389 1415 1440 2597 2823 2888 2945 2954 2979 3005 3027 3041", "to_the_nearest_spectators_Å": ["H13–H(l) 2.17", "H7–H(l) 2.33", "H11–H(l) 2.68"], "structure_Å": "Nb1 0.00 0.00 1.04; C2 -0.25 -0.45 3.23; H3 -0.87 -1.37 3.13; H4 0.68 -0.72 3.73; H5 -0.80 0.25 3.87; C6 -2.20 1.22 1.40; H7 -2.07 2.25 1.78; H8 -3.27 0.96 1.37; H9 -1.82 0.52 2.17; C10 0.86 2.20 1.41; H11 1.88 2.43 1.75; H12 0.50 1.56 2.28; H13 0.24 3.11 1.51; Cl14 -2.98 -2.20 1.26; Cl15 2.36 -0.55 1.65; Si(s) 0.12 -0.38 -2.04; Nb(s) -2.33 -1.44 -1.19; Nb(s) 0.89 2.16 -1.07; Nb(s) 2.34 -0.78 -0.88; Si(s) -1.68 1.12 -0.47; Si(s) 0.02 -2.23 -0.08; Si(s) -4.78 -2.57 -0.45; H(l) -0.62 3.28 -0.47; H(l) -3.30 4.21 1.50; H(l) 4.31 2.37 0.64"}}, "notes": ["In RPBE the reactant lies above the free molecule at this structure, so barriers and rates from that state mean little there."], "doubts": ["Some of these results are doubtful; see the notes after them."], "notes_on_the_results": {"doubts": ["On a rigid slab the saddle has no imaginary mode, so its lowest one is left out of the rates.", "The top, with the layer, moves an atom of the slab by about 0.86 Å, so it doesn't simply lie on the face as that was cut."]}, "run_times": ["a search for a fragment's layers with the learned potential PET-MAD (123 atoms): 2,771 s on 16 vCPUs (AMD EPYC).", "anneals by molecular dynamics, and relaxations with a learned potential, and not DFT (102 atoms): 114 s on one shared H100.", "relaxations with a learned potential, and not DFT (102 atoms): 1 s on one shared H100.", "rev-vdW-DF2 relaxation of a slab in our DFT code, 5 runs (102 atoms): 50 to 212 s each on 16 vCPUs (AMD EPYC, Intel Xeon).", "rev-vdW-DF2 single point on a slab in our DFT code, with a search for lower electronic states, 4 runs (102 to 117 atoms): 20 to 369 s each on 16 vCPUs (AMD EPYC, Intel Xeon).", "a search for a fragment's poses with the learned potential PET-MAD (102 atoms): 1,352 s on 16 vCPUs (AMD EPYC).", "a search for a step's saddles with the learned potential PET-MAD, 2 runs (102 to 117 atoms): 553 to 1,878 s each on 16 vCPUs (AMD EPYC).", "a search for a fragment's poses among spectators with the learned potential PET-MAD (117 atoms): 981 s on 16 vCPUs (Intel Xeon).", "rev-vdW-DF2 search for a saddle and its ends in our DFT code, with the learned potential PET-MAD choosing the steps (117 atoms): 894 s on 16 vCPUs (AMD EPYC).", "r²SCAN+rVV10 single point on a slab in our DFT code, with a search for lower electronic states, 2 runs (102 to 117 atoms): 146 to 203 s each on 16 vCPUs (AMD EPYC).", "optB88-vdW single point on a slab in our DFT code, with a search for lower electronic states, 2 runs (102 to 117 atoms): 44 to 87 s each on 16 vCPUs (AMD EPYC, Intel Xeon).", "RPBE single point on a slab in our DFT code, with a search for lower electronic states, 2 runs (102 to 117 atoms): 34 to 48 s each on 16 vCPUs (AMD EPYC).", "rev-vdW-DF2 force constants of an adsorbate by finite differences in our DFT code, 3 runs (117 atoms): 856 to 1,050 s each on 16 vCPUs (Intel Xeon)."]}